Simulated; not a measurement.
{"formula": "Hf3Cu4Ge2", "space_group": "P-62m", "property": "optical response and colour of a metal", "method": {"name": "r²SCAN", "program": "dft", "known_error": "In our tests on 21 metals, its reflectance near 633 nm missed the measured one by 4 percentage points in the median, but by 19 to 28 in copper, TiN and AuAl₂, and in an earlier test by 38 in VN."}, "notes": ["The spectrum is that of independent particles, without local fields or spin–orbit coupling. The free electrons' damping isn't calculated, but taken as 0.1 eV. The transitions between bands are smeared by 0.1 eV, and their lifetimes, which would smooth peaks and dips, are left out.", "A reflectance is a flat surface's at normal incidence, and the colour is that of its mirror reflection in daylight. They and ε are means over polarisations. The film is free-standing and has that mean ε, and the sunlight is AM1.5G. The sphere is far smaller than the wavelength, and a value for a range is a mean over photon energy.", "r²SCAN puts the filled d bands of Cu too high, so any transitions from them begin too low, in a true metal by some tenths of an eV.", "The lowest plasmon is taken as the first energy at which ε₁ rises through zero with an ε₂ under 2, or under 5 if that zero is sharp. The strongest peak of energy loss can lie far higher. Over 8 eV ε₁ often grazes zero, so the plasmon can be many eV wide, and another zero could have counted. Its energy hasn't been tested against measurement."], "values": {"unscreened_plasma_energy_of_free_electrons_eV": 2.42, "polarisation_of_plasmon_and_onset": "none, as they are those of the mean ε", "lowest_plasmon_eV": 17.01, "interband_onset_eV": null, "reflectance_percent": {"450 nm": 51, "550 nm": 50, "633 nm": 49, "650 nm": 49}, "permittivity_at_633_nm": {"ε1": 9.5, "ε2": 21}, "interband_ε2": {"0.5 eV": 33, "0.75 eV": 30, "1 eV": 26, "1.25 eV": 20, "1.5 eV": 22, "2 eV": 21, "3 eV": 16, "5 eV": 11}, "colour_CIELAB": {"L*": 76, "a*": 0, "b*": -1, "C*": 1}, "sunlight_absorbed_by_an_opaque_piece_percent": 49, "daylight_through_a_10_nm_film_percent": 21, "width_of_hyperbolic_range_eV": 0.0, "absorption_of_a_small_sphere_in_water_um2_per_um3": {"400 to 700 nm": 12, "700 to 1350 nm": 5.0}, "mean_interband_ε2_from_800_to_2500_nm": 26}, "structure": {"cell": {"a": 6.338, "c": 3.981}, "sites": [["Hf", "3f", 0.4102, 0, 0], ["Cu", "1a", 0, 0, 0], ["Cu", "3g", 0.7607, 0, 0.5], ["Ge", "2d", "1/3", "2/3", 0.5]], "relaxed_in": "r²SCAN", "starting_structure": "a calculated one from the Materials Project"}, "ground_state": {"method": "r²SCAN", "program": "dft", "energy_above_hull_meV_per_atom": 0, "magnetic_order": "none"}, "notes_on_the_results": {"notes": ["The free electrons' plasma energy is 2.42 eV (2.4 across c and 2.5 along c). The mean ε₁ first rises through zero at 0.48 eV, but with an ε₂ of 38 that is too damped to count as a plasmon. The lowest zero that is sharp, or has little loss, is the plasmon at 17.01 eV.", "Up to 8 eV, the mean ε₂ of the transitions between bands has a local peak of 12 at 4.5 eV. It is already over 1 at 0.3 eV, the lowest energy that is looked at, so no onset is given. A clear window, in which it stays under 1 just above the plasmon, is looked for only where the plasmon lies under 5 eV.", "At 633 nm, depending on the polarisation, it reflects 52% across c and 42% along c, a contrast of 10 points.", "The absorption of a small sphere of it in water has no strong, clear peak between 0.5 and 5 eV, but rises to 43 μm² per μm³ by 5 eV. The sphere's plasmon needs ε₁ near −3.5 and a small ε₂.", "From 2.83 eV to 3.76 eV, ε₁ is negative for one polarisation and positive for another, and that is the widest of several such stretches. But to count as hyperbolic it has to be larger in size than ε₂ in both, and no such range is 0.05 eV wide. Within that stretch it comes nearest at 3.04 eV, where ε is −3.2 + 18i across c and 3.7 + 11i along c."]}, "run_times": {"this_property": ["r²SCAN single point with independent-particle optics (9 atoms, 539 k-points, 58 empty bands): 61 min on 4 vCPUs (AMD EPYC)."]}}